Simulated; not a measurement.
{"formula": "SrGa2O4", "space_group": "P2_1", "property": "elastic stiffness", "method": {"name": "r²SCAN, from the stresses under strains of about 1% with the atoms relaxed, at 0 K", "program": "dft", "known_error": "In our tests of r²SCAN on semiconductors and insulators without moments, the bulk modulus was typically 6% from the measured one (167 crystals), and the shear modulus 4%, mostly too high (57)."}, "notes": ["The constants are the independent ones, in Voigt's notation, with x along a and y in the plane of a and b.", "The first three moduli are a polycrystal's, as Hill's means of Reuss's and Voigt's bounds, and they give the sound speeds and the Debye temperature. The hydrostatic bulk modulus is a single crystal's, in the limit of zero pressure. The minimum conductivity is Cahill's estimate of what vibrations alone would carry in the same solid fully disordered, at high temperature, and isn't the crystal's.", "An elastically stable crystal can still have unstable vibrations.", "The remaining notes are on the crystal's structure and ground state.", "The gap in r²SCAN is typically 20 to 30% too narrow, by our tests."], "caution": "The crystal's structure or ground state is in some doubt; see the notes after the results.", "values": {"bulk_modulus_GPa": 73.1, "shear_modulus_GPa": 38.8, "young_modulus_GPa": 99.0, "poisson_ratio": 0.27, "elastically_stable": true, "elastic_constants_GPa": {"C11": 144, "C12": 68.8, "C13": 50.9, "C22": 121, "C23": 35.4, "C33": 103, "C44": 44.1, "C55": 49.0, "C66": 34.9, "C15": 7.9, "C25": -3.3, "C35": 1.7, "C46": 0.7}, "density_g_per_cm3": 4.78, "hydrostatic_bulk_modulus_GPa": 71.0, "bulk_modulus_bounds_GPa": [71.0, 75.3], "shear_modulus_bounds_GPa": [37.9, 39.7], "universal_anisotropy_index": 0.3, "bulk_over_shear_modulus": 1.88, "young_moduli_along_x_y_z_GPa": [92.5, 85.3, 83.6], "linear_compressibilities_along_x_y_z_per_TPa": [2.1, 5.05, 6.94], "longitudinal_sound_speed_km_per_s": 5.11, "transverse_sound_speed_km_per_s": 2.85, "mean_sound_speed_km_per_s": 3.18, "debye_temperature_K": 388, "minimum_lattice_thermal_conductivity_W_per_m_K": 1.0}, "structure": {"cell": {"a": 5.316, "b": 8.984, "c": 8.496, "beta": 93.77}, "sites": [["Sr", "2a", 0.1964, 0, 0.0361], ["Sr", "2a", 0.2459, 0.008, 0.49], ["Ga", "2a", 0.1927, 0.6756, 0.3242], ["Ga", "2a", 0.2239, 0.6726, 0.7159], ["Ga", "2a", 0.2694, 0.3449, 0.2024], ["Ga", "2a", 0.2942, 0.333, 0.8094], ["O", "2a", 0.0627, 0.7931, 0.852], ["O", "2a", 0.0894, 0.4841, 0.7298], ["O", "2a", 0.0961, 0.7361, 0.5201], ["O", "2a", 0.1165, 0.1568, 0.7898], ["O", "2a", 0.3419, 0.4925, 0.3469], ["O", "2a", 0.3694, 0.4075, 0.0103], ["O", "2a", 0.3944, 0.8293, 0.2699], ["O", "2a", 0.4293, 0.1685, 0.2643]], "relaxed_in": "r²SCAN", "starting_structure": "a guess, made by putting other elements into another crystal's structure, and relaxing or resizing it with learned potentials"}, "ground_state": {"method": "r²SCAN", "program": "dft", "energy_above_hull_meV_per_atom": 7, "magnetic_order": "none"}, "notes_on_the_results": {"notes": ["The remaining notes are on the crystal's structure and ground state.", "The crystal lies 7 meV per atom above another structure of this formula, one from the Materials Project in space group P2_1/c."]}, "run_times": {"this_property": ["r²SCAN relaxation in a fixed cell for the elastic constants, 9 runs (28 atoms, 54 k-points): from 27 s (4 steps) to 58 s (5 steps) on 16 vCPUs (AMD EPYC), summing to 5.9 min."]}}